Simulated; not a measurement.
{"formula": "LuAlO3", "space_group": "I4/mcm", "property": "Seebeck coefficient against doping and temperature", "of": {"carriers": "electrons"}, "method": {"name": "Boltzmann equation at a constant relaxation time, on r²SCAN's bands with spin–orbit coupling", "program": "The DFT code and BoltzTraP2 26.3.1", "known_error": "In our only tests with gaps over 1 eV in r²SCAN, on three oxides and TiCoSb, whose gaps reach 2.2 eV, it fell short of all 14 measured coefficients, typically by a third."}, "notes": ["BoltzTraP2 interpolated the bands from 156 k-points that symmetry leaves distinct, and misses further points near the edges by about 1 meV.", "Each mass is that of one parabolic band with as many electrons and the same conductivity or Seebeck coefficient.", "The values without an axis are for grains of all orientations side by side.", "While one sign of carrier conducts, the coefficient depends on how the relaxation time changes with energy, and not on its length. The second set of values has scattering in proportion to the density of states, which in doped crystals missed measurements by more, nearly always falling short, and sometimes had the wrong sign.", "The highest power factor is sought among the dopings of 10¹⁷ to 10²¹ per cm³ that give the coefficient the carriers' own sign, and leave the Fermi level within 0.5 eV of the gap.", "Doping only moves the Fermi level in the static crystal's bands, which is crude at 10²¹ per cm³. Phonon drag and polarons are left out, and whether the crystal can be so doped or so heated isn't calculated.", "The remaining notes are on the crystal's structure and ground state.", "The gap in r²SCAN is typically 20 to 30% too narrow, by our tests."], "caution": "The crystal's structure or ground state is in some doubt; see the notes after the results.", "values": {"net_doping_per_cm3": [1e+18, 1e+19, 1e+20, 1e+21], "seebeck_coefficient_microvolt_per_K": {"300 K": [-452, -258, -94, -22], "600 K": [-541, -344, -160, -44], "900 K": [-594, -396, -206, -64]}, "seebeck_coefficient_with_scattering_by_density_of_states_microvolt_per_K": {"300 K": [-404, -214, -67, -12], "600 K": [-495, -300, -123, -24], "900 K": [-547, -350, -164, -37]}, "seebeck_coefficient_by_axis_microvolt_per_K": {"a": {"300 K": [-451, -257, -94, -22], "600 K": [-540, -343, -159, -43], "900 K": [-592, -394, -204, -64]}, "c": {"300 K": [-456, -262, -98, -23], "600 K": [-546, -350, -165, -46], "900 K": [-600, -402, -211, -67]}}, "conductivity_over_relaxation_time_1e18_per_ohm_m_s": {"300 K": [0.04, 0.4, 4.0, 36], "600 K": [0.04, 0.4, 3.9, 36], "900 K": [0.039, 0.39, 3.9, 36]}, "conductivity_over_relaxation_time_by_axis_1e18_per_ohm_m_s": {"a": {"300 K": [0.048, 0.47, 4.6, 41], "600 K": [0.046, 0.46, 4.6, 41], "900 K": [0.045, 0.45, 4.5, 40]}, "c": {"300 K": [0.025, 0.25, 2.6, 26], "600 K": [0.026, 0.26, 2.6, 26], "900 K": [0.026, 0.26, 2.6, 26]}}, "fermi_level_above_the_conduction_band_bottom_eV": {"300 K": [-0.07, -0.01, 0.1, 0.48], "600 K": [-0.2, -0.07, 0.08, 0.48], "900 K": [-0.34, -0.16, 0.05, 0.47]}, "conductivity_mass_in_electron_masses": {"300 K": [0.7, 0.7, 0.71, 0.78], "600 K": [0.71, 0.71, 0.72, 0.79], "900 K": [0.72, 0.72, 0.73, 0.79]}, "seebeck_mass_in_electron_masses": {"300 K": [0.73, 0.73, 0.73, 0.73], "600 K": [0.72, 0.72, 0.72, 0.73], "900 K": [0.72, 0.73, 0.73, 0.73]}, "highest_power_factor_over_relaxation_time_1e10_W_per_m_K2_s": {"300 K": 3.7, "600 K": 10, "900 K": 18}, "doping_at_that_power_factor_per_cm3": {"300 K": 6e+19, "600 K": 1e+20, "900 K": 3e+20}, "seebeck_coefficient_at_that_power_factor_microvolt_per_K": {"300 K": -129, "600 K": -134, "900 K": -134}, "gap_of_these_bands_eV": 4.51}, "structure": {"cell": {"a": 5.162, "c": 7.357}, "sites": [["Lu", "4b", 0, 0.5, 0.25], ["Al", "4c", 0, 0, 0], ["O", "4a", 0, 0, 0.25], ["O", "8h", 0.1855, 0.6855, 0]], "relaxed_in": "r²SCAN", "starting_structure": "a guess, made by putting other elements into another crystal's structure, and relaxing or resizing it with learned potentials"}, "ground_state": {"method": "r²SCAN", "program": "dft", "energy_above_hull_meV_per_atom": 100, "magnetic_order": "none"}, "notes_on_the_results": {"notes": ["The bands have a gap of 4.51 eV, against a gap of 4.55 eV without spin–orbit coupling.", "Within 0.3 eV of their bottom, the conduction bands have minima at Γ (one valley).", "The remaining notes are on the crystal's structure and ground state.", "Another structure of this formula, one from the Materials Project in space group Pnma, lies 92 meV per atom below the crystal."]}, "run_times": {"this_property": ["r²SCAN+SOC single point with band energies, 2 runs (10 atoms, 5×5×5 k-mesh): 7 s (bands at 40 k-points) and 22 s (bands at 121 k-points) on 16 vCPUs (Intel Xeon).", "r²SCAN+SOC single point with band energies (10 atoms, 5×5×5 k-mesh, bands at 19 k-points): 21 s on 4 vCPUs (Intel Xeon).", "BoltzTraP2, band interpolation and Boltzmann transport (10 atoms, 10 bands, 156 irreducible k-points): 9 s on 4 vCPUs (AMD EPYC).", "BoltzTraP2, band interpolation and search for valleys (10 atoms, 10 bands, 156 irreducible k-points): 5 s on 4 vCPUs (AMD EPYC).", "Together these used 10 vCPU-minutes."]}}